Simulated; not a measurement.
{"formula": "BaCdSn2F8", "space_group": "P2/m", "property": "Mössbauer parameters", "of": {"nucleus": "119Sn"}, "method": {"name": "r²SCAN+rVV10", "program": "dft", "known_error": "In our tests its isomer shifts missed 27 measured ones by 0.12 mm/s on average, and its splittings were typically a quarter off, and too large for tin(II)."}, "notes": ["The parameters are for atoms at rest. Velocities are for the γ ray of 23.87 keV. The splitting has the sign of eQVzz, for the excited level's tabulated quadrupole moment Q of −132 mb (Stone, IAEA, INDC(NDS)-0833, 2021).", "The isomer shift is against CaSnO₃ or SnO₂, from the density at the nucleus by a straight line that is fitted to the measured shifts of 27 sites. How well it ranks similar crystals hasn't been tested.", "Spin–orbit coupling is left out, which can move the gradients at and beside Sn. In our tests it moved some heavy elements' by next to nothing, and Bi's in Bi₂Se₃ by over half.", "The remaining notes are on the crystal's structure and ground state.", "The gap of a halide in r²SCAN+rVV10 is typically 25 to 35% too narrow, by our tests."], "caution": "The crystal's structure or ground state is in some doubt; see the notes after the results.", "values": {"sites": {"Sn": {"isomer_shift_mm_per_s": 3.58, "quadrupole_splitting_mm_per_s": 1.68, "Vzz_1e21_V_per_m2": -20.3, "asymmetry": 0.06, "Vzz_axis": "at 41° to its shortest bond (to F)"}}}, "structure": {"cell": {"a": 6.123, "b": 4.236, "c": 7.585, "beta": 89.44}, "sites": [["Ba", "1a", 0, 0, 0], ["Cd", "1c", 0, 0, 0.5], ["Sn", "2n", 0.446, 0.5, 0.7267], ["F", "2m", 0.223, 0, 0.2873], ["F", "2m", 0.3109, 0, 0.7451], ["F", "2n", 0.1177, 0.5, 0.6372], ["F", "2n", 0.2766, 0.5, 0.9746]], "relaxed_in": "r²SCAN+rVV10", "starting_structure": "a calculated one from the Alexandria database"}, "ground_state": {"method": "r²SCAN+rVV10", "program": "dft", "energy_above_hull_meV_per_atom": 74, "magnetic_order": "none"}, "notes_on_the_results": {"notes": ["By Löwdin's projections, Sn's valence shell holds 1.72 s and 1.15 p electrons, of which the p orbital along the axis of Vzz holds 0.49 electrons, and the two across it 0.33 each on average. These counts move charge from anions to cations, so they compare only between sites with like neighbours, and to about 0.03 electron. In our tests an imbalance of under 0.2 electron followed the gradient poorly. In a few test crystals an s electron was worth about +3.6 mm/s of shift, and a p electron −0.4.", "The remaining notes are on the crystal's structure and ground state.", "The crystal's relaxation moved far from the starting structure."]}, "run_times": {"this_property": ["r²SCAN+rVV10 single point with electric field gradients (12 atoms, 200 k-points): 10 s on 16 vCPUs (Intel Xeon).", "r²SCAN+rVV10 single point (12 atoms, 200 k-points): 9 s on 16 vCPUs (Intel Xeon).", "Together these used 5.1 vCPU-minutes."]}}